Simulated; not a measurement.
{"formula": "ScAuGe", "space_group": "P6_3mc", "property": "electron–phonon coupling and superconductivity", "method": {"name": "An attempt at harmonic phonons and their coupling to the electrons by linear response in r²SCAN, without spin–orbit coupling, and then at the isotropic Eliashberg equations, with an assumed μ* of 0.13, the conventional value (arXiv:cond-mat/9604124), which we take at the phonons' root mean square energy", "program": "dft"}, "notes": ["The DFT code relaxed the crystal again in r²SCAN, where its volume is the same. Linear response gave its harmonic phonons and their coupling to the electrons, on a mesh that stands for a supercell 13 Å wide. The electrons' smearing of 0.4 eV, with which the phonons were calculated, can hide a weak charge-density wave. For the sums over the Fermi surface, the phonons and their coupling were interpolated onto a much denser mesh.", "Spin–orbit coupling is left out, which may matter with Au."], "caution": "Some of these results are doubtful; see the notes after them.", "values": {"electron_phonon_coupling_lambda": null, "superconducting_temperature_K": null}, "structure": {"cell": {"a": 4.324, "c": 6.914}, "sites": [["Sc", "2a", 0, 0, 0], ["Au", "2b", "1/3", "2/3", 0.1949], ["Ge", "2b", "1/3", "2/3", 0.7979]], "relaxed_in": "r²SCAN", "starting_structure": "a measured one from the Crystallography Open Database"}, "ground_state": {"method": "r²SCAN", "program": "dft", "energy_above_hull_meV_per_atom": 0, "magnetic_order": "none"}, "notes_on_the_results": {"notes": ["No value is given. It is a semimetal or a poor metal, with a plasma energy of 1.1 eV in r²SCAN, whose few carriers depend too much on the functional and the mesh.", "The run's numbers follow all the same. They may be far off.", "Coupling: λ = 0.33, with 0.27 states per eV per atom at r²SCAN's Fermi level. The phonons that couple have a logarithmic mean of 11.1 meV and a root mean square of 14.3 meV, so λ⟨ω²⟩ = 67 meV². That product goes inversely as the mass of the atoms that move, so it weighs light atoms most, and compares the strength of scattering only between crystals of like masses. The highest phonon is 31.5 meV.", "Phonons under 10.1 meV give half of λ. By wavevector, the 5% of the zone that couples most strongly gives half. The three lowest of the 18 branches give 39%. By the atoms that move, Sc gives 0.06, Au gives 0.19 and Ge gives 0.07.", "Transition: the isotropic Eliashberg equations give none down to 0.1 K with an assumed repulsion of μ* = 0.13, and 0.12 K with 0.10.", "The coupling makes the electrons 1 + λ = 1.33 times as heavy, and with that their heat capacity over the temperature is γ = 2.56 mJ/(mol K²) per formula unit. The bands alone give a plasma energy of E = 1.1 eV and a Fermi speed of v = 0.18 × 10⁶ m/s, in the mean over directions. With no isotropic transition, no gap, penetration depth or coherence length is given.", "With an eighth of the points on the mesh for the Fermi surface, λ comes out within 1%. The density of states on the mesh for the Fermi surface is 38% above the converged one, so λ is probably about as much too high. The figure that is given for the states at the Fermi level is the converged one, and not the mesh's. The phonons' own mesh wasn't refined. At q = (0.5, 0, 0) and q = (0.5, 0, 0.5) in the reciprocal axes of the cell that is given, where a distortion would double the primitive cell, the phonons are merely interpolated, so an instability there could be missed."], "on_the_method": {"known_error": "In our tests on 39 superconductors it gave 0.3 to 5.5 times the measured transition temperature, and typically 1.3 times, on 20 its λ was typically 1.5 times the value inferred from experiment, and a few metals that hardly superconduct, or don't, got transitions of up to 12 K. Those runs had passed the checks that this one failed."}}, "run_times": {"this_property": ["r²SCAN single point, 2 runs (6 atoms): 6 s (108 k-points) and 15 s (1,008 k-points) on 4 vCPUs (AMD EPYC).", "r²SCAN relaxation (6 atoms, 486 k-points, 3 steps): 20 s on 4 vCPUs (AMD EPYC).", "r²SCAN DFPT electron–phonon coupling with its ground state, Boltzmann resistivity and Eliashberg equations (6 atoms, 486 k-points, 18-point q-mesh, 9,216-point fine k- and q-mesh): 10 min on 60 vCPUs (Intel Xeon).", "Together these used 10 vCPU-hours."]}}